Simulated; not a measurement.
{"formula": "Pr2Sc3Si4", "space_group": "Pnma", "property": "Bader charges", "method": {"name": "r²SCAN, with Bader's analysis of the density", "program": "our DFT code", "known_error": "In our tests on ten compounds of lanthanides with 4f in the core, our DFT code's charge on the lanthanide was 0.03 to 0.08 e higher than VASP's, and no other element's differed by more."}, "notes": ["Sites are numbered by element in the order of the structure's list, and are given only where an element's atoms differ by 0.05 e or more.", "A Bader charge is not an oxidation state: in a salt it's usually smaller, and in an alloy it also counts how the atoms share the space.", "Our own script averages the atoms' charges, and gives any maximum of the density on a bond between two like atoms of a non-metal or metalloid to those atoms.", "Electrons between the atoms, as in an electride, count as an atom's unless the density has a maximum there.", "The remaining notes are on the crystal's structure and ground state.", "Pr is calculated as trivalent, with its 4f electrons held in the core, so their moment and levels are left out. Its PAW file is pslibrary's, regenerated with an added f projector that was set by agreement with VASP."], "values": {"mean_charges_e": {"Pr": 1.34, "Sc": 1.48, "Si": -1.78}, "charges_of_unlike_sites_e": {"Si1": -1.74, "Si2": -1.92, "Si3": -1.72}, "mean_basin_volumes_Å3": {"Pr": 21.9, "Sc": 12.2, "Si": 28.7}}, "structure": {"cell": {"a": 7.249, "b": 14.251, "c": 7.565}, "sites": [["Pr", "8d", 0.0123, 0.0982, 0.1727], ["Sc", "4c", 0.3397, 0.25, 0.9981], ["Sc", "8d", 0.171, 0.1255, 0.6758], ["Si", "4c", 0.2121, 0.25, 0.3839], ["Si", "4c", 0.4662, 0.25, 0.6262], ["Si", "8d", 0.1509, 0.5396, 0.4631]], "relaxed_in": "r²SCAN", "starting_structure": "a calculated one from the Materials Project"}, "ground_state": {"method": "r²SCAN", "program": "our DFT code", "energy_above_hull_meV_per_atom": 0, "magnetic_order_without_4f_moments": "none"}, "run_times": {"this_property": ["Our DFT code, r²SCAN single point with Bader charges (36 atoms, 144 k-points): 42 s on 16 vCPUs (AMD EPYC)."]}}